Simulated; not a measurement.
{"formula": "CaLa2Co4Ga2", "space_group": "C2/m", "property": "magnetic ground state among collinear orders", "method": {"name": "r²SCAN", "program": "dft", "known_error": "On metals of V to Ni other than oxides and halides in our tests, it told rightly whether a magnet has a net moment or is an antiferromagnet in 82 of 96, made strong magnets' net moments 14% too large on average, and gave moments to 13 of 22 that have no magnetic order. Its competing phases and elements may have used any of our builds. Put on one zero, their energies agreed within 0.13 meV per atom in nine of ten, but about one magnetic run in fifty ended in another state."}, "notes": ["The moments are spins alone, and a site's is that within a sphere whose radius is about 0.4 of its atom's shortest bond.", "A label such as Co1 counts that element's sites, in the structure's order.", "The polarisation is averaged over about 0.1 eV.", "Moments that are too large can reverse the polarisation's sign, as they do in iron.", "r²SCAN puts the magnetic metals Cr, Fe and Co too low in energy beside many of their compounds, so one that has been made can seem unstable, most of all where that element is among its competing phases.", "In our tests r²SCAN made most magnetic metals' net moments too large, a few by over half. A weak moment can be several times too large, and even a large one may not be real."], "caution": "Some of these results are doubtful; see the notes after them.", "structure": {"cell": {"a": 10.548, "b": 4.243, "c": 8.416, "beta": 107.89}, "sites": [["Ca", "2a", 0, 0, 0], ["La", "4i", 0.3863, 0, 0.6278], ["Co", "4i", 0.0878, 0, 0.6281], ["Co", "4i", 0.2381, 0, 0.9221], ["Ga", "4i", 0.305, 0, 0.2268]], "relaxed_in": "r²SCAN", "starting_structure": "a calculated one from the Open Quantum Materials Database"}, "values": {"magnetic_order": "ferromagnetic", "kind_of_order_is_decided_in_this_method": true, "net_moment_μB_per_formula_unit": 5.31, "magnetisation_T": 0.35, "site_moments_μB": {"Ca": -0.05, "La": -0.11, "Co1": 1.52, "Co2": 1.71}, "spin_polarisation_at_fermi_level_percent": 11, "list_of_orders": [{"order": "parallel spins", "energy_meV_per_magnetic_atom": 0}, {"order": "spins opposed in none of the Co1–Co1 pairs at 2.37 Å, none of the Co2–Co2 pairs at 2.47 Å, all of the Co1–Co1 pairs at 5.04 Å and all of the Co2–Co2 pairs at 5.27 Å", "energy_meV_per_magnetic_atom": 21}, {"order": "spins opposed in none of the Co1–Co1 pairs at 2.37 Å, half of the Co2–Co2 pairs at 2.47 Å, half of the Co1–Co1 pairs at 5.04 Å and none of the Co2–Co2 pairs at 5.27 Å", "energy_meV_per_magnetic_atom": 65}, {"order": "spins opposed in all of the Co1–Co1 pairs at 2.37 Å, none of the Co2–Co2 pairs at 2.47 Å, none of the Co1–Co1 pairs at 5.04 Å and all of the Co2–Co2 pairs at 5.27 Å", "energy_meV_per_magnetic_atom": 119}]}, "ground_state": {"method": "r²SCAN", "program": "dft", "energy_above_hull_meV_per_atom": 115}, "notes_on_the_results": {"notes": ["By their coarse meshes of k-points, the list's energies can be several meV off.", "This is the lowest state found from 31 collinear starts. The list's distances and energies, per Co, are from rougher runs with fewer k-points, on the structure relaxed from parallel spins. With the two compared states relaxed and with the full k-points, the best other state lies 17.6 meV per Co higher. The list leaves out further states, from +70 up."]}}